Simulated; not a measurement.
{"formula": "LiCdScBr6", "space_group": "P-31c", "property": "band gap", "method": {"name": "HSE06, without phonons or spin–orbit coupling, but for the values that name the coupling", "program": "dft"}, "notes": ["The change that spin–orbit coupling makes to the gap is from HSE06 made self-consistent with it."], "structure": {"cell": {"a": 6.757, "c": 12.344}, "sites": [["Li", "2b", 0, 0, 0], ["Cd", "2c", "1/3", "2/3", 0.25], ["Sc", "2d", "2/3", "1/3", 0.25], ["Br", "12i", 0.0133, 0.348, 0.6251]], "relaxed_in": "r²SCAN+rVV10", "starting_structure": "a calculated one from the Alexandria database"}, "values": {"band_gap_eV": 4.13, "gap_type": "direct", "valence_top_at": "Γ", "conduction_bottom_at": "Γ", "least_direct_gap_eV": 4.13, "band_gap_with_spin_orbit_eV": 4.01, "least_direct_gap_with_spin_orbit_eV": 4.01}, "ground_state": {"method": "r²SCAN+rVV10", "program": "dft", "energy_above_hull_meV_per_atom": 32, "band_gap_eV": 3.23, "magnetic_order": "none"}, "notes_on_the_results": {"on_the_method": {"known_error": "In our tests on ten ionic halides to which it gave 4 to 6 eV, HSE06 was 1.1 to 2.6 eV narrower than the measured band gap."}}, "run_times": {"this_property": ["HSE06 single point with band energies (18 atoms, 12 k-points, bands at 4 k-points): 27 s on 16 vCPUs (Intel Xeon).", "r²SCAN+SOC single point with band energies (18 atoms, 18 k-points, with a search for the band edges over many further k-points): 11 s on 16 vCPUs (Intel Xeon).", "HSE06+SOC single point (18 atoms, 12 k-points): 87 s on 16 vCPUs (Intel Xeon).", "r²SCAN single point, 2 runs (18 atoms): 11 s (32 k-points) and 21 s (108 k-points) on 4 vCPUs (Intel Xeon).", "r²SCAN single point with band energies (18 atoms, 32 k-points, bands at 24 k-points): 11 s on 16 vCPUs (Intel Xeon).", "r²SCAN single point with band energies (18 atoms, 32 k-points, bands at 9 k-points): 16 s on 4 vCPUs (Intel Xeon).", "Together these used 39 vCPU-minutes."]}}